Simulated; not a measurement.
{"step": "Cu(cyclo[CCHCHCHCH])* → Cu* + cyclo[CCHCHCHCH]*", "face": "Cu(111)", "about": "Part of a network of reactions for the thermal atomic layer deposition of Cu on itself. The slab was cut from the crystal at rev-vdW-DF2's lattice (a = 3.608 Å), and is 6.2 Å thick, with its lowest 50% of atoms held. In rev-vdW-DF2's tests of this slab with Cl, CO and an adatom, a finer k-mesh than the energies' moved an energy of adsorption by up to 0.02 eV (1.4%), a wider cell (where the site was the same) by 0.03 eV (2.2%), and more held layers by 0.04 eV (3.0%), where the percentages are of those energies' mean size.", "method": "Plane-wave PAW DFT in our DFT code. rev-vdW-DF2 made the structures and vibrations, from starts that learned potentials proposed, and r²SCAN+rVV10, optB88-vdW and RPBE are single points on those structures. optB88-vdW is close kin to rev-vdW-DF2, so their agreement shows little, and RPBE has no dispersion, so it binds large fragments too weakly. A star marks what is adsorbed. Each fragment is alone in its cell on a clean face, where a film that grows is crowded and rough. Energies are electronic, with no zero-point energy unless they say so. The slab is Cu64, with its lowest 32 atoms held, in a cell of 0.90 nm² by 22.5 Å, with a dipole correction. Its k-mesh is 2×2 shifted for structures and 4×4 shifted for energies, which are extrapolated from a Gaussian smearing of 0.2 eV. Each energy had a search for lower electronic states. rev-vdW-DF2's also tested for a magnet, and the other methods have spin only where it found one. Wavenumbers are with the slab held still, so by the reduced mass the stretch of a bond to one of its atoms is too low, by up to about half where that atom is much the lighter. Reactants and products are each at their lowest found, and apart, from runs that aren't among those timed here. Atoms count as bonded within 1.22 times the sum of their covalent radii plus 0.1 Å, and hollows of different stacking aren't told apart.", "search": "The learned potential PET-MAD began 32 scans, and refined the lowest, which it also tried at 24 other places. Another learned potential climbed from 32 copies of the lowest tops. DFT tried 3 of the lowest paths, and a lower one may exist. Moves between sites and conformers are taken to be faster than the step. One calculator jumped between all these structures, which is the likely cause of any warning on its trajectory's energy.", "known_errors": ["Against 15 barriers of small molecules on Ru, Rh, Ir and NiAl, derived from measurements (three are those of functionals that match molecular beams, one of them RPBE), the mean absolute error was 0.41 eV (46% of the mean size) in rev-vdW-DF2, 0.50 (55%) in r²SCAN+rVV10, 0.35 (39%) in optB88-vdW and 0.16 (18%) in RPBE. On average rev-vdW-DF2 put the 7 from the gas 0.56 eV (77%) too low, the 5 splittings on the surface 0.29 eV (31%) too low and the 3 recombinations 0.28 eV (22%) too high. In rev-vdW-DF2, 29 differences between them of over 0.2 eV (0.87 on average) were 58% off, and 86% had the right sign. So rev-vdW-DF2 missed our pass mark (0.2 eV and 25%, with differences under 50% off and 85% right in sign). RPBE met it. Trends between faces are barely tested. No measured case had a halogen, a precursor or a large ligand, or was on Mo or a silicide.", "In all 26 whole reactions that were checked against tabulated enthalpies (of metal halides, carbonyls and RuO₄), all four methods put the way from the gaseous precursor to the film too far uphill, by a mean 1.6 to 1.9 eV a molecule (47% to 57% of the mean size). Their spread doesn't show this error, and how it's shared among the steps is unknown.", "A random 162 steps were searched again on PET-MAD alone, about three times as hard and from another seed. In rev-vdW-DF2 its top was over 0.1 eV lower (about 14% of a typical barrier) in 24, and that much higher in 11. Only 10 of the lower ones were converged saddles that lead to the products, and those were at most 0.5 eV lower.", "As a test of the program alone, VASP made r²SCAN+rVV10 single points on the same structures for 1099 steps of smaller fragments without spin. Its barriers differed from our DFT code's by a mean 0.004 eV (0.6% of their mean size), and by at most 0.03."], "outcome": "The top is a saddle that was converged on DFT's forces, with a negative curvature along its mode. DFT relaxations from its two sides gave the structures before and after it. Those could stop at 0.05 eV/Å, so either may be a shelf and no true minimum.", "top_above_the_reactants_eV": {"rev-vdW-DF2": 0.66, "r²SCAN+rVV10": 0.72, "optB88-vdW": 0.63, "RPBE": 0.62, "range": "0.10 eV, 15% of their mean size (0.09 eV without RPBE)"}, "reaction_energy_eV": {"rev-vdW-DF2": 0.62, "r²SCAN+rVV10": 0.71, "optB88-vdW": 0.59, "RPBE": 0.53, "range": "0.18 eV, 29% of their mean size (0.12 eV without RPBE)", "signs": "agree"}, "rates": {"about": "By transition-state theory, at kT/h over the highest in free energy of the top and the two sides, with no tunnelling, diffusion or count of equivalent paths. Where two fragments meet, a constant is per site, and is to be multiplied by both coverages. The adsorbate's atoms vibrate harmonically on a rigid slab, with imaginary modes and those under 50 cm⁻¹ raised to that, which understates the entropy of what is loosely bound.", "°C": [200, 300, 400], "forward": {"rev-vdW-DF2_zero_point_change_to_the_top_eV": -0.02, "rev-vdW-DF2_prefactor_over_the_top_at_300_°C_per_s": "3.2e+12", "log10_rate_constant_per_s": {"rev-vdW-DF2": [5.7, 6.9, 7.8], "r²SCAN+rVV10": [5.0, 6.3, 7.2], "optB88-vdW": [5.9, 7.1, 7.9], "RPBE": [6.1, 7.2, 8.0], "range": [1.1, 0.9, 0.8], "range_without_RPBE": [0.9, 0.8, 0.7]}}, "backward": {"rev-vdW-DF2_zero_point_change_to_the_top_eV": 0.0, "rev-vdW-DF2_prefactor_over_the_top_at_300_°C_per_s": "2.0e+12", "log10_rate_constant_per_s": {"rev-vdW-DF2": [11.9, 12.0, 12.0], "r²SCAN+rVV10": [12.2, 12.2, 12.2], "optB88-vdW": [11.9, 12.0, 12.0], "RPBE": [11.3, 11.5, 11.6], "range": [0.9, 0.7, 0.6], "range_without_RPBE": [0.3, 0.2, 0.2]}}}, "in_rev-vdW-DF2": {"apart": {"Cu(cyclo[CCHCHCHCH])*": "Cu to 3 Cu; C to 1 Cu (×3)", "Cu*": "Cu to 3 Cu", "cyclo[CCHCHCHCH]*": "C to 2 Cu; C to 1 Cu (×2)"}, "along_the_path": {"before": {"eV_against_the_top_on_the_structures_mesh": -0.69, "parting_Cu1–C2_Å": 1.91, "bonded": "Cu to 3 Cu; C to 1 Cu (×4)"}, "top": {"eV_against_the_top_on_the_structures_mesh": 0.0, "parting_Cu1–C2_Å": 3.0, "bonded": "Cu to 4 Cu; C to 1 Cu (×3)"}, "after": {"eV_against_the_top_on_the_structures_mesh": -0.02, "parting_Cu1–C2_Å": 3.65, "bonded": "Cu to 3 Cu; C to 2 Cu; C to 1 Cu (×3)"}}, "at_the_top": {"bonds_to_the_slab_Å": {"Cu1–Cu(s)": [2.34, 2.34, 2.52, 2.82], "C2–Cu(s)": [2.0], "C3–Cu(s)": [2.1], "C9–Cu(s)": [2.09]}, "own_bonds_Å": {"C2–C3": 1.45, "C3–C5": 1.44, "C5–C7": 1.41, "C2–C9": 1.45, "C7–C9": 1.45}, "bader_charge_e": -0.56, "bader_charges_e": {"Cu1": 0.07, "C2": -0.3, "C3": -0.15, "C5": -0.09, "C7": -0.12, "C9": -0.16}, "work_function_eV": {"clean": 5.02, "with_it": 4.41}, "d_band_centre_of_the_bonded_atoms_when_clean_eV": -2.44, "largest_move_of_a_slab_atom_Å": 0.36, "wavenumbers_cm-1": "27i 51 101 112 130 165 182 266 317 585 597 685 733 747 799 801 830 976 980 1023 1064 1112 1236 1265 1327 1383 3053 3066 3100 3115", "structure_Å": "Cu1 0.00 0.00 1.84; C2 1.20 -2.75 1.77; C3 1.20 -4.17 2.07; H4 0.30 -4.75 2.28; C5 2.52 -4.60 2.44; H6 2.79 -5.58 2.81; C7 3.37 -3.47 2.40; H8 4.38 -3.42 2.81; C9 2.57 -2.33 2.02; H10 2.87 -1.30 2.22; Cu(s) 1.30 0.16 -0.10; Cu(s) -0.02 2.24 0.12; Cu(s) -0.03 -2.04 0.36; Cu(s) -1.38 0.11 -0.05; Cu(s) 1.19 -4.36 -0.02; Cu(s) 2.59 -2.07 -0.05"}}, "doubts": ["Some of these results are doubtful; see the notes after them."], "notes_on_the_results": {"doubts": ["Cu(cyclo[CCHCHCHCH])* has a ring that lies on the slab, and holds its Cu by only one carbon, so it's well on the way to splitting."]}, "run_times": ["a search for a fragment's poses with the learned potential PET-MAD (74 atoms): 891 s on 16 vCPUs (AMD EPYC).", "a search for a step's saddles with the learned potential PET-MAD (74 atoms): 853 s on 16 vCPUs (AMD EPYC).", "rev-vdW-DF2 search for a saddle and its ends in our DFT code, with the learned potential PET-MAD choosing the steps, 2 runs (74 atoms): 508 to 627 s each on 16 vCPUs (Intel Xeon).", "rev-vdW-DF2 relaxation of a slab in our DFT code (64 atoms): 33 s on 16 vCPUs (AMD EPYC).", "rev-vdW-DF2 single point on a slab in our DFT code, with a search for lower electronic states, 3 runs (64 to 74 atoms): 61 to 962 s each on 16 vCPUs (AMD EPYC, Intel Xeon).", "r²SCAN+rVV10 single point on a slab in our DFT code, with a search for lower electronic states, 2 runs (64 to 74 atoms): 156 to 287 s each on 16 vCPUs (AMD EPYC).", "optB88-vdW single point on a slab in our DFT code, with a search for lower electronic states, 2 runs (64 to 74 atoms): 51 to 66 s each on 16 vCPUs (AMD EPYC).", "RPBE single point on a slab in our DFT code, with a search for lower electronic states, 2 runs (64 to 74 atoms): 42 to 118 s each on 16 vCPUs (AMD EPYC, Intel Xeon).", "searches for saddles and their ends with a learned potential, and not DFT (74 atoms): 20 s on one shared H100.", "rev-vdW-DF2 force constants of an adsorbate by finite differences in our DFT code, 2 runs (74 atoms): 515 to 917 s each on 16 vCPUs (AMD EPYC, Intel Xeon)."]}